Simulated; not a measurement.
{"formula": "PbS", "space_group": "Fm-3m", "property": "a dopant's or impurity's charge states, levels and formation energy", "of": {"defect": "C on S's site"}, "series": ["Guests on S's site in PbS (Fm-3m)", "C on S's site in different crystals"], "results": {"r²SCAN+rVV10": {"method": {"name": "r²SCAN+rVV10 supercell at one k-point, searched from several starting structures in PBEsol, corrected for its size, and set against HSE06's band edges, with the energies of the states that are stable or nearly so from a larger supercell of 128 atoms at four k-points", "program": "VASP 6.6.1 for the supercells and the alignment of the band edges, and our DFT code for the host's permittivities, gap in HSE06 and competing phases, with our own scripts for the search, the relaxations and the size correction", "known_error": "As it's run here, against 16 measured levels of s and p elements on a site (12 in Si or Ge), this method was 0.09 eV off on average, or 7% of the gap (34% at worst), where guessing mid-gap is 31% off. That passed our mark. It gave no value for 2 more. For impurities of all sorts it missed our pass mark in Ge, since it lacked over a fifth of the levels and it often mistook the change from one guest to another: 29 levels were 24% of the gap off on average, and mostly too high. The tests of the method as it's run here weren't blind: the calculation, and our rules for which values count, were refined after results on those cases had been seen, though nothing was fitted to them. Formation energies were checked only for 8 interstitial 3d metals in Si, and were 0.43 eV (16%) from measured ones on average, and mostly too low.", "formation_energies": "They are VASP's, all raised by 0.03 eV, which is our DFT code's difference from it on single points at a charge of −2, each with its own elements. That is because VASP's PAW files here are lighter."}, "values": {"host_band_gap_in_HSE06_eV": 0.8, "stable_charges": [2, -2], "further_charges_may_be_stable": true, "transition_levels": [{"charges": "+2/-2", "above_valence_band_eV": 0.01, "below_conduction_band_eV": 0.79}], "formation_energy_with_fermi_level_at_valence_band_top_eV": {"+2": 4.76, "+1": 4.85, "-2": 4.8}, "formation_energy_with_fermi_level_in_mid_gap_eV": 4.0, "growth_for_these_energies": {"favours_the_defect": "most", "chemical_potentials_from_elements_at_0_K_eV": {"C": 0.0, "S": -1.34}, "in_equilibrium_with": ["elemental C", "elemental Pb"]}}, "bader_charges": {"method": "Bader's partition of r²SCAN+rVV10's density in our DFT code, on VASP's structures and spins, in units of e. They are usually much smaller than formal charges.", "by_the_cell's_charge": {"+2": {"guest": -0.69, "atom_that_it_replaces": -1.06, "nearest_neighbours": [{"element": "S", "count": 1, "mean_charge": -0.3, "in_the_perfect_crystal": -1.06}]}, "−2": {"guest": -1.4, "atom_that_it_replaces": -1.06, "nearest_neighbours": [{"element": "Pb", "count": 6, "mean_charge": 0.94, "in_the_perfect_crystal": 1.06}]}}}, "second_code": {"method": "Our DFT code repeated the stable states in r²SCAN+rVV10 as single points on VASP's structures and spins, with its own PAW files and its own energies of the elements. It then searched each for a lower electronic state, with the spin free and the atoms held. The structures, the band edges, any change in a larger supercell and any hydrogen-like estimate are taken from the first calculation, so those aren't checked.", "levels_above_valence_band": {"(+2/−2)": {"VASP_eV": 0.01, "dft_eV": 0.01, "difference_as_percent_of_the_gap": -0.2}}, "formation_energy_from_the_elements_in_mid_gap": {"VASP_eV": 5.3, "dft_eV": 5.33, "difference_as_percent": 0.5}, "search_by_charge": {"+2": "It found no state more than 0.05 eV lower.", "−2": "It found no state more than 0.05 eV lower."}}}, "HSE06": {"method": {"name": "HSE06 supercell at one k-point, with the atoms relaxed from where r²SCAN+rVV10 left them after a search in PBEsol, and corrected for its size, with r²SCAN+rVV10's changes of energy in a larger supercell of 128 atoms at four k-points", "program": "Our DFT code, after the semilocal runs in VASP 6.6.1, with our own scripts for the search, the relaxations and the size correction", "known_error": "As it's run here, against 18 measured levels of s and p elements on a site (13 in Si or Ge), this method was 0.08 eV off on average, or 9% of the gap (36% at worst), and mostly too high, where guessing mid-gap is 32% off. That passed our mark. For impurities of all sorts it missed our pass mark in Ge, since it lacked over a fifth of the levels and it often mistook the change from one guest to another: 30 levels were 24% of the gap off on average, and mostly too high. The tests of the method as it's run here weren't blind: the calculation, and our rules for which values count, were refined after results on those cases had been seen, though nothing was fitted to them."}, "values": {"host_band_gap_eV": 0.8, "stable_charges": [4, 3, -2], "further_charges_may_be_stable": true, "transition_levels": [{"charges": "+4/+3", "above_valence_band_eV": 0.08, "below_conduction_band_eV": 0.72}, {"charges": "+3/-2", "above_valence_band_eV": 0.19, "below_conduction_band_eV": 0.61}]}}, "DD-RSH-CAM": {"method": {"name": "DD-RSH-CAM supercell at one k-point, with the atoms relaxed from where r²SCAN+rVV10 left them after a search in PBEsol, and corrected for its size, with r²SCAN+rVV10's changes of energy in a larger supercell of 128 atoms at four k-points", "program": "Our DFT code, after the semilocal runs in VASP 6.6.1, with our own scripts for the search, the relaxations and the size correction", "known_error": "As it's run here, against 16 measured levels of s and p elements on a site (13 in Si or Ge), this method was 0.10 eV off on average, or 10% of the gap (42% at worst), and mostly too high, where guessing mid-gap is 31% off. That passed our mark. It gave no value for 2 more. For impurities of all sorts it missed our pass mark in Ge, since it lacked over a fifth of the levels and it often mistook the change from one guest to another: 30 levels were 23% of the gap off on average, and mostly too high. The tests of the method as it's run here weren't blind: the calculation, and our rules for which values count, were refined after results on those cases had been seen, though nothing was fitted to them."}, "values": {"host_band_gap_eV": 0.59, "stable_charges": null, "transition_levels": [{"charges": "+4/+3", "above_valence_band_eV": 0.0, "below_conduction_band_eV": 0.59}, {"charges": "+3/-2", "above_valence_band_eV": null, "below_conduction_band_eV": null}]}}}, "agreement": "The functionals r²SCAN+rVV10 and HSE06 agree that this defect can turn positive (a donor level) or negative (an acceptor level), but not on its charges: in r²SCAN+rVV10 it is stable at a charge of +2 and −2; in HSE06 at +4, +3 and −2. A level counts here however deep it is, and needn't dope the crystal. In r²SCAN+rVV10 a state at a disputed charge isn't counted, so that difference may not be real. Further charges may be stable in each. The defect has no settled list of charges in DD-RSH-CAM. The one level that can be compared is (+4/+3): HSE06 and DD-RSH-CAM put it 10% and 0% of the way up their gaps, and differ by 10% of the gap. Levels that aren't settled in DD-RSH-CAM are left out of this comparison, and may differ more. These results aren't independent: the hybrids start from r²SCAN+rVV10's structures and spins, or from each other's, and try no other charge, and r²SCAN+rVV10 takes HSE06's band edges.", "formation_energy_from_the_elements_in_mid_gap": {"about": "The guest comes from its element at 0 K, and any atom that it replaces returns to its own, so no compound limits their chemical potentials. The Fermi level is in the middle of HSE06's gap, and each method has its own lowest charge there. The elements have r²SCAN's structures and magnetic orders in each method, but for weak moments and moves worth under 0.05 eV, and any change that r²SCAN found in a larger supercell is added in each. Unless it's noted otherwise, the r²SCAN and rev-vdW-DF2 values are VASP's, shifted by our DFT code's difference from it on single points in r²SCAN. The HSE06 value comes from the same code and supercells as its levels, with no dispersion forces. The rev-vdW-DF2 value comes from single points in VASP on r²SCAN's structures and spins, at each charge within 0.5 eV of the lowest in r²SCAN. HSE06's and rev-vdW-DF2's formation energies haven't been checked against measurements.", "r²SCAN+rVV10": {"program": "VASP, shifted towards our DFT code", "charge": -2, "energy_eV": 5.33}, "HSE06": {"program": "our DFT code", "charge": -2, "energy_eV": 5.42, "by_charge_with_fermi_level_at_valence_band_top_eV": {"+4": 5.19, "+3": 5.27, "−2": 6.22}}, "rev-vdW-DF2": {"program": "VASP, shifted towards our DFT code", "charge": -2, "energy_eV": 4.98}, "agreement": {"on_the_sign": "they agree", "spread_eV": 0.44, "spread_as_percent_of_the_mean_size": 8}}, "explaining_quantities": {"about": "These are for the first supercell, and the charges that came out stable, except those whose energy is only an estimate. Each functional relaxes from the last one's structure, and stops once it's predicted to gain under 8 meV more (16 in r²SCAN, after its first step), so distances may be a few hundredths of an Å off its own minimum, or still the last one's. One k-point can split bonds that should be equal, by as much as 6% for a soft centre in a narrow gap, and so a splitting of that size doesn't show a real distortion. A guest's move off its site may be false too. Orbitals are Kohn–Sham ones at the supercell's one k-point, which misses the band edges, and count from that functional's own valence-band top with no correction for the cell's charge, so they aren't transition levels. The nearest atoms needn't all be bonded.", "host_band_edges_on_r²SCAN+rVV10's_structure_with_the_mean_potentials_aligned": {"r²SCAN+rVV10": {"valence_band_top_eV": 0.0, "conduction_band_bottom_eV": 0.6}, "HSE06": {"valence_band_top_eV": -0.15, "conduction_band_bottom_eV": 0.66}}, "host_static_permittivity_in_r²SCAN_principal_values": [217.1, 217.1, 217.1], "r²SCAN+rVV10": {"moments_and_shares": "within VASP's atomic spheres", "nearest_atoms_of_the_replaced_atom_Å": {"Pb": [2.97, 2.97, 2.97, 2.97, 2.97, 2.97]}, "by_charge": {"+2": {"nearest_atoms_Å": {"S": [1.67, 3.51, 3.55], "Pb": [2.4, 2.51, 3.52]}, "guest_off_its_site_Å": 2.04, "largest_move_of_a_host_atom_Å": 0.52, "the_cell's_moment_μB": 0, "highest_filled_orbital": {"eV": -0.27, "percent_on_the_guest": 20}, "lowest_empty_orbital": {"eV": 0.43, "percent_on_the_guest": 36}}, "-2": {"no_atom_moved_in_this_functional": true, "nearest_atoms_Å": {"Pb": [2.61, 2.61, 2.62, 2.62, 2.63, 2.64]}, "guest_off_its_site_Å": 0.0, "largest_move_of_a_host_atom_Å": 0.37, "the_cell's_moment_μB": 0, "highest_filled_orbital": {"eV": -0.16, "percent_on_the_guest": 9}, "lowest_empty_orbital": {"eV": 0.93, "percent_on_the_guest": 0}}}}, "HSE06": {"moments_and_shares": "Hirshfeld's and Voronoi's, in our DFT code", "nearest_atoms_of_the_replaced_atom_Å": {"Pb": [2.97, 2.97, 2.97, 2.97, 2.97, 2.97]}, "by_charge": {"+4": {"nearest_atoms_Å": {"S": [1.58, 3.43, 3.52], "Pb": [2.66, 2.68, 2.7]}, "guest_off_its_site_Å": 3.45, "largest_move_of_a_host_atom_Å": 0.61, "the_cell's_moment_μB": 0, "highest_filled_orbital": {"eV": -0.48, "percent_on_the_guest": 2}, "lowest_empty_orbital": {"eV": 0.43, "percent_on_the_guest": 22}}, "+3": {"nearest_atoms_Å": {"S": [1.63, 3.46, 3.5], "Pb": [2.55, 2.62, 2.67]}, "guest_off_its_site_Å": 3.37, "largest_move_of_a_host_atom_Å": 0.59, "the_cell's_moment_μB": 1, "moment_on_the_guest_μB": 0.38, "highest_filled_orbital": {"eV": -0.25, "percent_on_the_guest": 22}, "lowest_empty_orbital": {"eV": 0.52, "percent_on_the_guest": 20}}, "-2": {"nearest_atoms_Å": {"Pb": [2.59, 2.6, 2.6, 2.6, 2.62, 2.62]}, "guest_off_its_site_Å": 0.0, "largest_move_of_a_host_atom_Å": 0.38, "the_cell's_moment_μB": 0, "highest_filled_orbital": {"eV": -0.22, "percent_on_the_guest": 12}, "lowest_empty_orbital": {"eV": 1.14, "percent_on_the_guest": 1}}}}, "DD-RSH-CAM": {"moments_and_shares": "Hirshfeld's and Voronoi's, in our DFT code", "nearest_atoms_of_the_replaced_atom_Å": {"Pb": [2.97, 2.97, 2.97, 2.97, 2.97, 2.97]}, "by_charge": {"+4": {"is_settled": false, "nearest_atoms_Å": {"S": [1.6, 3.4, 3.51], "Pb": [2.63, 2.66, 2.69]}, "guest_off_its_site_Å": 3.45, "largest_move_of_a_host_atom_Å": 0.61, "the_cell's_moment_μB": 0, "highest_filled_orbital": {"eV": -0.53, "percent_on_the_guest": 2}, "lowest_empty_orbital": {"eV": 0.33, "percent_on_the_guest": 19}}, "+3": {"is_settled": false, "nearest_atoms_Å": {"S": [1.63, 3.46, 3.49], "Pb": [2.54, 2.61, 2.65]}, "guest_off_its_site_Å": 3.37, "largest_move_of_a_host_atom_Å": 0.6, "the_cell's_moment_μB": 1, "moment_on_the_guest_μB": 0.37, "highest_filled_orbital": {"eV": -0.31, "percent_on_the_guest": 20}, "lowest_empty_orbital": {"eV": 0.41, "percent_on_the_guest": 16}}, "-2": {"is_settled": false, "no_atom_moved_in_this_functional": true, "nearest_atoms_Å": {"Pb": [2.61, 2.61, 2.62, 2.62, 2.63, 2.64]}, "guest_off_its_site_Å": 0.0, "largest_move_of_a_host_atom_Å": 0.37, "the_cell's_moment_μB": 0, "highest_filled_orbital": {"eV": -0.26, "percent_on_the_guest": 11}, "lowest_empty_orbital": {"eV": 0.96, "percent_on_the_guest": 1}}}}}, "structure": {"host": {"relaxed_in": "r²SCAN+rVV10", "relaxed_by": "our DFT code", "cell": {"a": 5.942}, "sites": [["Pb", "4a", 0, 0, 0], ["S", "4b", 0.5, 0.5, 0.5]], "starting_structure": "a measured one from the Crystallography Open Database"}, "defect_in_r²SCAN+rVV10": {"supercell_vectors_Å": [[8.913, 0.0, -8.913], [0.0, 8.913, -8.913], [8.913, 8.913, 0.0]], "the_16_nearest_atoms_from_the_guest_by_charge_Å": {"+2": [["S", 1.32, 1.02, -0.02], ["Pb", -1.67, 1.72, 0.04], ["Pb", 1.77, -1.77, 0.11], ["S", -1.32, 1.41, -2.93], ["Pb", -1.26, -1.52, -2.91], ["S", -1.33, 1.44, 2.96], ["Pb", -1.26, -1.52, 3.0], ["S", 1.61, -1.56, -2.95], ["S", 1.63, -1.57, 3.02], ["Pb", 1.7, 1.43, -3.07], ["Pb", 1.68, 1.43, 3.14], ["Pb", -4.23, -1.65, 0.07], ["Pb", -1.36, -4.43, 0.06], ["Pb", 1.7, 4.41, 0.08], ["S", -4.54, 1.35, 0.03], ["Pb", 4.68, 1.44, 0.07]], "-2": [["Pb", 2.61, 0.0, -0.01], ["Pb", -0.01, 0.0, 2.61], ["Pb", 0.01, 0.0, -2.62], ["Pb", -2.62, 0.0, 0.01], ["Pb", -0.01, 2.63, -0.01], ["Pb", 0.0, -2.64, 0.0], ["S", -2.96, 0.0, -2.96], ["S", 2.96, 0.0, 2.96], ["S", -2.97, -2.98, 0.02], ["S", -0.02, 2.98, 2.97], ["S", 0.02, -2.98, -2.97], ["S", -2.97, 2.99, 0.02], ["S", 2.98, 2.98, -0.02], ["S", 0.02, 2.98, -2.97], ["S", -0.01, -2.98, 2.97], ["S", 2.98, -2.99, -0.02]]}}}, "notes": {"on all the methods": ["Charges from +4 to −2 were calculated, in a supercell of 54 atoms whose images lie 12.6 Å apart. There, at one mean-value k-point, away from Γ, VASP relaxed 115 defect structures with PBEsol, and then, with r²SCAN+rVV10, the best at each charge that the defect held. A relaxation stops, often at its first step in the second functional, once it is predicted to gain under 4 meV more in the first or 8 meV in the second (16 after its first step), and that gain is counted. One that runs out of steps may have up to 50 meV left. The size correction (after Kumagai and Oba) uses a static permittivity of over 200. Of the structures in PBEsol, 68 began from random distortions, at charges of +4, +3, +2, +1, 0, −1 and −2, and 20 of these came to no usable end. Where PBEsol left other forms near the best there, the lowest few were relaxed in r²SCAN+rVV10 too. Last, eleven in PBEsol began from the best structure of a nearby charge. That stage found no clearly lower state that is counted. Since the first supercell's size can decide between close structures, three more of them, at charges of +3, +1 and 0, were relaxed in r²SCAN+rVV10 in a larger one too. So was one that came of relaxing a winner's structure at a nearby charge in the first supercell, at a charge of +1. For the charge 0 such a structure lies 0.20 eV (24% of HSE06's gap) below the earlier choice there, and 0.03 eV above it in the first supercell. It takes that one's place in both cells. A structure that was replaced didn't go on to the hybrids, in which it could be the lower.", "Only the nearest neighbours are listed, so longer bonds may be left out.", "Every value leaves out spin–orbit coupling, which in r²SCAN+rVV10 narrows the host's gap by 0.48 eV (82%).", "The host was relaxed with its symmetry kept. On a coarser k-mesh that both codes took, VASP's gap with the supercell's PAW files differs from our DFT code's in HSE06 by +0.011 eV (+1.4%), and in DD-RSH-CAM by +0.051 eV (+8.7%). The conduction-band bottom is set by our DFT code's gap, so depths below it from VASP's cells would change by as much against VASP's own.", "DD-RSH-CAM's share of exact exchange comes from the electronic permittivity in r²SCAN, and wasn't made self-consistent. Fitted to the screening in the random-phase approximation on r²SCAN's bands, its inverse range is 1.22 Å⁻¹.", "Spin–orbit coupling closes the host's gap in r²SCAN, or nearly does, and may invert its bands, so that gap's change may understate how far the edges move.", "The search can still miss a lower structure. In 91 settled defects of a random sample, twelve further random starting structures at each charge that they held lowered the least energy at some Fermi level by over 0.1 eV in 11, in r²SCAN's first supercell. The median of those falls was 0.4 eV (17% of the gap), and the largest 1.9 eV. Counting unstable charges too, 27 of 424 states fell by over 0.1 eV. This record's values include no such further random structures.", "To scale any error here, 0.1 eV is 12% of this crystal's gap in HSE06. The tests and other runs of ours that the methods' notes cite mostly used earlier builds of the programs."], "on r²SCAN+rVV10": ["Aligned by the mean electrostatic potential, HSE06's valence-band top lies 0.15 eV below r²SCAN+rVV10's, and its conduction-band bottom 0.06 eV above r²SCAN+rVV10's, whose gap is 0.60 eV with the supercell's settings. Unless it is said below, a deep level stays put while those edges move, so its depth changes by that edge's shift.", "With r²SCAN+rVV10, VASP also relaxed the states that are stable or nearly so in a larger supercell, of 128 atoms whose images lie 16.8 Å apart, and corrected them likewise. That changed their energies by −0.27 eV at +3, +0.42 eV at +2, +0.32 eV at +1, +0.27 eV at 0, +0.05 eV at −1 and −0.08 eV at −2. In that cell they and the perfect crystal were last relaxed with four k-points in place of one, which by itself changed their energies by up to 0.09 eV, except that a state with a trapped or a widely spread carrier kept one, and takes that change from a state without it. The results include those changes, while the structures are the first cell's. Any other charge takes the change of the nearest one that was repeated, or of that one's earlier structure where the larger cell chose another. Counting from the valence-band top, and with the structures that the larger cell chose, the first cell alone gave (+2/−2) at 0.14 eV. A still larger cell might move (+2/−2) by up to as much again, either way.", "The level (+2/−2) takes more than one electron at once, but there the charge +1 lies 0.08 eV higher, 0 lies 0.02 eV higher by a hydrogen-like estimate and −1 lies 0.01 eV higher by a hydrogen-like estimate, so near that a negative U isn't shown.", "At a charge of −2, it has 6 Pb at 2.61 to 2.64 Å, where S had 6 Pb at 2.97 Å. At a charge of +2, it has 1 S at 1.67 Å and 2 Pb at 2.40 to 2.51 Å, where S had 6 Pb at 2.97 Å (of which 4 Pb are now 3.52 to 4.63 Å away), and lies 2.0 Å off the site.", "At a charge of 0 it or the atoms near it can rearrange, but the best such structure that was found misses being stable by 0.36 eV where it comes nearest: it has 1 S at 1.85 Å and 4 Pb at 2.46 to 2.52 Å, where S had 6 Pb at 2.97 Å (of which 2 Pb are now 4.28 Å away), and lies 1.6 Å off the site, and 2 Pb atoms have moved 0.8 to 0.9 Å towards the defect's site.", "That near the valence-band top, and at so high a charge, (+2/−2) may not lie in the gap at all, given the error of the correction for the cell's size.", "These further numbers aren't settled. A state at a charge of +3 isn't counted, since a carrier is too loosely held for this method to be trusted on its energy. If it is counted, then by r²SCAN+rVV10's own states, at +4, +3, +2, +1, 0, −1 and −2, (+3/−2) lies 0.10 eV above the valence-band top. A carrier in a wide orbital is counted from its band edge there, and moves with it from r²SCAN to HSE06. The energy of so spread a hole depends on the cell. At its one k-point, the perfect crystal's highest filled level lies 0.35 eV below the valence-band top.", "The chemical potentials rest on energies at 0 K in r²SCAN+rVV10, by our DFT code, of the elements, the host and any competing phases, each relaxed within its symmetry and searched for lower magnetic states in small cells. Those phases were picked from lists of known and predicted crystals by earlier calculations and learned potentials' estimates, so one may have been missed. Unmeasured cells that seem to be only the host with a little of the guest weren't counted.", "At a charge of +2 it has moved so far that it is really an interstitial beside a vacancy."], "on HSE06": ["Our DFT code then relaxed the perfect cell and eight of the defect's structures in HSE06, on the same lattice but without dispersion forces. The perfect cell's atoms hardly moved. The valence-band top is the perfect cell's highest level, moved by HSE06's step from its k-point to the true top, and the gap of 0.8 eV is HSE06's by our DFT code.", "At each structure's end our DFT code searched for a lower electronic state, with the net spin free. The atoms were held in that search, so it can miss a state that is lower only once they have moved. For the states that count it found none more than 0.03 eV lower.", "With r²SCAN+rVV10, VASP also relaxed the states that are stable or nearly so in a larger supercell, of 128 atoms whose images lie 16.8 Å apart, and corrected them likewise. That changed their energies by −0.27 eV at +3, +0.42 eV at +2, +0.32 eV at +1, +0.27 eV at 0, +0.05 eV at −1 and −0.08 eV at −2. In that cell they and the perfect crystal were last relaxed with four k-points in place of one, which by itself changed their energies by up to 0.09 eV, except that a state with a trapped or a widely spread carrier kept one, and takes that change from a state without it. HSE06 wasn't run in that cell, and its energies at those charges are given the same changes. A still larger cell might move a level by up to as much again, either way. Any other charge takes the change of the nearest one that was repeated, or of that one's earlier structure where the larger cell chose another.", "As the Fermi level rises through the gap, the defect's charge goes from +4 to +3, then −2. (+4/+3) lies 0.08 eV above the valence-band top and 0.72 eV below the conduction-band bottom. (+3/−2) lies 0.19 eV above the valence-band top and 0.61 eV below the conduction-band bottom. It takes more than one electron at once (negative U), and there the charge +2 lies 0.48 eV higher, +1 lies 0.49 eV higher, 0 lies 0.38 eV higher by a hydrogen-like estimate and −1 lies 0.19 eV higher by a hydrogen-like estimate.", "Counting from the valence-band top, the study from r²SCAN+rVV10's energies, in the same gap, has (+2/−2) at 0.01 eV.", "At a charge of −2, it has 6 Pb at 2.59 to 2.62 Å, where S had 6 Pb at 2.97 Å. At a charge of +3, with one unpaired electron and 56% of the atoms' spin on one C and one S, it has 1 S at 1.63 Å and 2 Pb at 2.55 to 2.67 Å, where S had 6 Pb at 2.97 Å (of which 4 Pb are now 4.26 to 5.96 Å away), and lies 3.4 Å off the site. At a charge of +4, it has 1 S at 1.58 Å and 2 Pb at 2.69 Å, where S had 6 Pb at 2.97 Å (of which 4 Pb are now 4.32 to 6.04 Å away), and lies 3.4 Å off the site.", "At a charge of 0 it can rearrange, but the best such structure that was found misses being stable by 0.47 eV where it comes nearest: it has 1 S at 1.85 Å and 4 Pb at 2.45 to 2.50 Å, where S had 6 Pb at 2.97 Å (of which 2 Pb are now 4.28 Å away), and lies 1.6 Å off the site, and 2 Pb atoms have moved 0.9 Å towards the defect's site.", "The defect's own relaxation in HSE06 gained 0.06 eV at +4, 0.04 eV at +3, 0.06 eV at +2, 0.05 eV at +1, 0.05 eV at 0, 0.02 eV at −1 and 0.00 eV at −2.", "That near the valence-band top, and at so high a charge, (+4/+3) and (+3/−2) may not lie in the gap at all, given the error of the correction for the cell's size.", "No charge more positive than +4 was calculated, though it may reach one, so a level may be missing, and the formation energy too high.", "At a charge of +3 and +4 it has moved so far that it is really an interstitial beside a vacancy."], "on DD-RSH-CAM": ["Our DFT code then relaxed the perfect cell and eight of the defect's structures in DD-RSH-CAM, on the same lattice but without dispersion forces. The perfect cell's atoms hardly moved. The valence-band top is the perfect cell's highest level, moved by DD-RSH-CAM's step from its k-point to the true top, and the gap of 0.6 eV is DD-RSH-CAM's by our DFT code. DD-RSH-CAM's share of exact exchange falls from 100% at short range to 7% at long range, which is the inverse of the crystal's electronic permittivity, and is half way between at 0.4 Å.", "At each structure's end our DFT code searched for a lower electronic state, with the net spin free. The atoms were held in that search, so it can miss a state that is lower only once they have moved. For the states that count it found none more than 0.03 eV lower.", "With r²SCAN+rVV10, VASP also relaxed the states that are stable or nearly so in a larger supercell, of 128 atoms whose images lie 16.8 Å apart, and corrected them likewise. That changed their energies by −0.27 eV at +3, +0.42 eV at +2, +0.32 eV at +1, +0.27 eV at 0, +0.05 eV at −1 and −0.08 eV at −2. In that cell they and the perfect crystal were last relaxed with four k-points in place of one, which by itself changed their energies by up to 0.09 eV, except that a state with a trapped or a widely spread carrier kept one, and takes that change from a state without it. DD-RSH-CAM wasn't run in that cell, and its energies at those charges are given the same changes. A still larger cell might move a level by up to as much again, either way. Any other charge takes the change of the nearest one that was repeated, or of that one's earlier structure where the larger cell chose another.", "As the Fermi level rises through the gap, the defect's charge seems to go from +4 to +3, then −2. (+4/+3) lies 0.00 eV above the valence-band top and 0.59 eV below the conduction-band bottom. (+3/−2) isn't settled: at a charge of +2, a further electron may well be held like the one before it, but this method can't show by how much. Whatever that state's energy, the charges +3 and +1 cross 0.32 eV above the valence-band top and 0.27 eV below the conduction-band bottom. The charge of −2 may not be stable at all, since the state at a charge of +2 may lie lower.", "Counting from the valence-band top, the study from r²SCAN+rVV10's energies, in HSE06's gap of 0.8 eV, has (+2/−2) at 0.01 eV. That puts (+2/−2) 0.79 eV below HSE06's conduction-band bottom.", "At a charge of −2, it has 6 Pb at 2.61 to 2.64 Å, where S had 6 Pb at 2.97 Å. At a charge of +3, with one unpaired electron and 53% of the atoms' spin on one C and one S, it has 1 S at 1.63 Å and 2 Pb at 2.54 to 2.65 Å, where S had 6 Pb at 2.97 Å (of which 4 Pb are now 4.25 to 5.95 Å away), and lies 3.4 Å off the site. At a charge of +4, it has 1 S at 1.60 Å and 2 Pb at 2.66 to 2.69 Å, where S had 6 Pb at 2.97 Å (of which 4 Pb are now 4.32 to 6.03 Å away), and lies 3.4 Å off the site.", "At a charge of +2 it can rearrange, but the best such structure that was found misses being stable by 0.51 eV where it comes nearest: it has 1 S at 1.67 Å and 2 Pb at 2.40 to 2.50 Å, where S had 6 Pb at 2.97 Å (of which 4 Pb are now 3.51 to 4.58 Å away), and lies 2.0 Å off the site.", "The defect's own relaxation in DD-RSH-CAM gained 0.03 eV at +4, 0.03 eV at +3, 0.03 eV at +2, 0.03 eV at +1, 0.03 eV at 0, 0.01 eV at −1 and 0.00 eV at −2.", "That near the valence-band top, and at so high a charge, (+4/+3) may not lie in the gap at all, given the error of the correction for the cell's size.", "These further numbers aren't settled. By DD-RSH-CAM's own states, at +4, +3, +2, +1, 0, −1 and −2, (+3/−2) lies 0.10 eV above the valence-band top, and (+3/+2) lies 0.03 eV inside the conduction band.", "No charge more positive than +4 was calculated, though it may reach one, so a level may be missing, and the formation energy too high.", "At a charge of +3 and +4 it has moved so far that it is really an interstitial beside a vacancy."]}, "run_times": ["HSE06 single point, with a search for lower states, in our DFT code (54 atoms): 231 s on 8 vCPUs (AMD EPYC).", "HSE06 relaxation, with a search for lower states, in our DFT code, 9 runs (54 atoms): 129 to 1,812 s each on 8 vCPUs (AMD EPYC, Intel Xeon).", "HSE06 band edges of the host in our DFT code (2 atoms): 14 s on 16 vCPUs (Intel Xeon).", "DD-RSH-CAM single point, with a search for lower states, in our DFT code (54 atoms): 337 s on 8 vCPUs (Intel Xeon).", "DD-RSH-CAM relaxation, with a search for lower states, in our DFT code, 9 runs (54 atoms): 264 to 2,056 s each on 8 vCPUs (AMD EPYC, Intel Xeon).", "DD-RSH-CAM band edges of the host in our DFT code (2 atoms): 18 s on 16 vCPUs (Intel Xeon).", "HSE06 single point of a reference in our DFT code, 2 runs (4 to 32 atoms): 16 to 67 s each on 8 vCPUs (AMD EPYC).", "r²SCAN+rVV10 single point, with a search for lower states, in our DFT code, 3 runs (54 atoms): 46 to 178 s each on 8 vCPUs (AMD EPYC, Intel Xeon).", "r²SCAN+rVV10 single point of a reference in our DFT code, 2 runs (4 to 32 atoms): 4 to 6 s each on 8 vCPUs (AMD EPYC)."]}